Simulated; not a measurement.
{"formula": "Cs2Ag2TiS4", "space_group": "P4_2/mcm", "property": "relaxed structure and ground state", "method": {"name": "r²SCAN", "program": "VASP 6.6.1", "in_general": "The crystal is relaxed with density functional theory in VASP, a plane-wave PAW code, using r²SCAN, a meta-GGA functional, with spin. DFT starts from a learned potential's guess (PET-MAD or PET-OMat) where that lies near the starting structure, and from the starting structure too where the guess goes far. A few collinear magnetic orders are tried wherever a moment survives, and the relaxation keeps the starting symmetry unless such an order lowers it. All this is at 0 K, for perfectly ordered crystals, without zero-point energy, spin–orbit coupling, a Hubbard U or long-range dispersion forces. VASP gives the energies, forces and stresses, and our own optimiser moves the atoms and the cell, with the stress corrected for the finite cutoff."}, "values": {"volume_Å3_per_atom": 28.15, "density_g_per_cm3": 4.31, "formation_energy_eV_per_atom": -1.196, "cohesive_energy_eV_per_atom": 3.81, "band_gap_eV": 1.82, "least_direct_gap_eV": 2.11, "magnetic_order": "none"}, "structure": {"cell": {"a": 6.06, "c": 13.798}, "sites": [["Cs", "4i", 0.2689, 0.2689, 0], ["Ag", "4e", 0, 0.5, 0.25], ["Ti", "2b", 0, 0, 0.25], ["S", "8o", 0.2142, 0.2142, 0.3495]], "relaxed_in": "r²SCAN", "starting_structure": "a measured one from the Crystallography Open Database", "before_relaxation": {"space_group": "P4_2/mcm", "cell": {"a": 6.024, "c": 13.566}, "sites": [["Cs", "4i", 0.2714, 0.2714, 0], ["Ag", "4e", 0, 0.5, 0.25], ["Ti", "2b", 0, 0, 0.25], ["S", "8o", 0.2148, 0.2148, 0.3519]]}}, "measured": ["Measured at 153 K: a = 6.024 Å and c = 13.566 Å (Huang and Ibers, Inorganic Chemistry, 2001; COD 4319682). The relaxed volume is 2.9% larger. In the measured cell, the relaxed fractional coordinates put every atom within 0.04 Å of its measured place."], "notes_on_the_results": {"notes": ["Relaxed Cs₂Ag₂TiS₄: space group P4_2/mcm, 18 atoms in the primitive cell, 28.15 Å³ per atom, 4.31 g/cm³", "Neighbours: Cs has 8 S (4 at 3.60 and 4 at 3.77 Å) [CsS₈ cube]. Ag has 4 S at 2.56 Å and 2 Ti at 3.03 Å [AgS₄ tetrahedron, angles 95 to 119°]. Ti has 4 S at 2.29 Å and 4 Ag at 3.03 Å [TiS₄ tetrahedron]. S has 1 Ti at 2.29 Å, 2 Ag at 2.56 Å and 4 Cs (2 at 3.60 and 2 at 3.77 Å). The shortest Cs–Cs distance is 3.96 Å.", "Formation energy: −1.196 eV per atom, from bcc Cs (space group Im-3m), fcc Ag (space group Fm-3m), ω-Ti (space group P6/mmm, lower in r²SCAN than its usual form) and orthorhombic S₈ (space group Fddd).", "Magnetism: no moments survive from a start with parallel spins.", "Band gap (r²SCAN): 1.82 eV, indirect, from M to Γ. The least direct gap is 2.11 eV, at M."]}, "run_times": {"this_calculation": ["VASP, r²SCAN single point (18 atoms, 18 k-points, spin-polarised, light settings): 7.3 min on 4 vCPUs (AMD EPYC).", "VASP, r²SCAN single point (18 atoms, 75 k-points): 4.2 min on 16 vCPUs (AMD EPYC).", "The learned potential PET-OMat, finite-difference Hessian to precondition DFT's relaxation (18 atoms): 10 s on 4 vCPUs (AMD EPYC).", "VASP, r²SCAN relaxation (18 atoms, 18 k-points, 3 steps): 5.5 min on 16 vCPUs (AMD EPYC).", "VASP, r²SCAN single point with band energies (18 atoms, 16 k-points, bands at 41 k-points): 4.8 min on 16 vCPUs (AMD EPYC).", "Together these used 4.3 vCPU-hours."]}}